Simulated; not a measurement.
{"fragment": "SiH2I", "formula": "SiH2I", "covered_by": "N(CH3)2*, 6 in the cell, or 3.9 a nm²", "face": "TaSi₂(10-12)", "about": "Part of a network of reactions for the thermal atomic layer deposition of TaSi2 on itself. The slab was cut from the crystal at rev-vdW-DF2's lattice (a = 4.800, c = 6.586 Å), and is 7.6 Å thick, with its lowest 52% of atoms held and Si outermost. In rev-vdW-DF2 it had the lowest surface energy of 24 endings of 6 low-index faces that aren't polar, each in its smallest cell, at chemical potentials midway between those of the film's equilibria with its two neighbouring solids. In rev-vdW-DF2's tests of this slab with Cl, CO and an adatom, a finer k-mesh than the energies' moved an energy of adsorption by up to 0.009 eV (0.6%), a wider cell (where the site was the same) by 0.01 eV (0.7%), and more held layers by 0.06 eV (3.8%), where the percentages are of those energies' mean size.", "method": "Plane-wave PAW DFT in our DFT code. rev-vdW-DF2 made the structures and vibrations, from starts that learned potentials proposed, and r²SCAN+rVV10, optB88-vdW and RPBE are single points on those structures. optB88-vdW is close kin to rev-vdW-DF2, so their agreement shows little. RPBE has no dispersion, so it binds large fragments too weakly, to the slab and to each other. A star marks what is adsorbed. Energies are electronic, with no zero-point energy unless they say so. PET-MAD ran with D3 dispersion. The slab is Ta27Si60, with its lowest 45 atoms held, in a cell of 1.53 nm² by 25 Å, with a dipole correction. Its k-mesh is 2×2 shifted for structures and 3×3 shifted for energies, which are extrapolated from a Gaussian smearing of 0.2 eV. Each energy had a search for lower electronic states. rev-vdW-DF2's also tested for a magnet, and the other methods have spin only where it found one. In a bond or a structure the slab's atoms are marked (s) and the layer's (l), and z is from the slab's highest atom under the layer alone. Atoms count as bonded within 1.22 times the sum of their covalent radii plus 0.1 Å, and hollows of different stacking aren't told apart. Wavenumbers are with the slab held still, so by the reduced mass the stretch of a bond to one of its atoms is too low, by up to about half where that atom is much the lighter. The layer is held still too, so the stretch of a heavy atom's bond to one of its light atoms can be several times too low. The layer's copies are spectators, and whatever the equation names is added to them. Every structure has that same count, which stay whole on the slab but are arranged anew, and its energy is taken against the layer alone, as its own search arranged it, which needn't be the lowest way. What is added can squeeze the spectators into the rest of a small cell, which can cost more than on a wide face at this coverage. Only a metal atom that is added, bare or in a complex, may bond to spectators, and not if one of its ligands is their like. Any other bond to one counts as another species, and so as another step. Whether such a layer would form, or last at a process's temperature, isn't tested here.", "the_layer_alone_in_rev-vdW-DF2": {"copies_by_their_bonds": {"N to 1 Si and 1 Ta": 3, "N to 1 Si": 3}}, "known_errors": ["Against 9 binding energies of H, O and small molecules on Ru, Rh and Ir, derived from measurements, the mean absolute error was 0.33 eV (29% of the mean size) in rev-vdW-DF2, 0.49 (43%) in r²SCAN+rVV10, 0.33 (29%) in optB88-vdW and 0.29 (25%) in RPBE. In rev-vdW-DF2, all of them were too strong. RPBE's error is mostly that of NH₃ and two alkanes, which it binds too weakly or not at all. In rev-vdW-DF2, 7 differences between them of over 0.2 eV (0.61 on average) were 25% off, and 100% had the right sign. So rev-vdW-DF2 missed our pass mark (0.2 eV and 25%, with differences under 50% off and 85% right in sign). Trends between faces are barely tested. No measured case had a halogen, a precursor or a large ligand, or was on Mo or a compound.", "That check is of clean faces. Among spectators only two values were checked, water's binding among O on Ru and CO's barrier to burning among O on Rh (with 0.44 of a layer, against the measured 0.5), and the mean absolute error was 0.18 eV (20% of the mean size) in rev-vdW-DF2, 0.33 (37%) in r²SCAN+rVV10, 0.18 (21%) in optB88-vdW and 0.27 (30%) in RPBE. These are too few for a pass.", "A lower arrangement may exist. A fragment that is no step's reactant has seldom had such a start.", "Of 161 random states and tops on covered faces, a search twice as long from another seed found one lower by over 0.1 eV for 29 (18%), by 1.12 eV at most, and only a higher one for 25. It found one for 1 of the 2 that had none.", "In 14 random cases with no spin in the narrower cells, VASP's r²SCAN+rVV10 gave the saddles' heights over their two ends within 0.008 eV of this program's on average (1.0% of their mean size), and 0.04 eV at worst."], "search": "The learned potential PET-MAD relaxed 62 starts, and then 32 changes to the lowest. Some were set aside, as it broke up (12 starts); it bonded to a spectator (1 start). Another learned potential relaxed the lowest again. DFT relaxed 2 of the proposed structures.", "reaction": "SiH4(g) + HI(g) → SiH2I* + 1.5 H2(g)", "its_energy_eV": {"covered": {"rev-vdW-DF2": -1.18, "r²SCAN+rVV10": -1.29, "optB88-vdW": -1.09, "RPBE": -0.08, "range": "1.21 eV, 133% of their mean size (0.20 eV without RPBE)", "signs": "agree"}, "clean": {"rev-vdW-DF2": -1.77, "r²SCAN+rVV10": -1.87, "optB88-vdW": -1.74, "RPBE": -0.98}}, "rise_from_the_clean_face_eV": {"rev-vdW-DF2": 0.59, "r²SCAN+rVV10": 0.58, "optB88-vdW": 0.65, "RPBE": 0.9, "range": "0.32 eV, 47% of their mean size (0.07 eV without RPBE)", "signs": "agree"}, "in_rev-vdW-DF2": {"bonded": "Si to 3 Si and 2 Ta; H to 1 Si; H to 1 Ta", "bonded_on_the_clean_face": "Si to 1 Si and 1 Ta; H to 1 Ta", "bonds_to_the_slab_Å": {"Si1–Ta(s)": [2.61, 2.63], "Si1–Si(s)": [2.77, 2.78, 2.86], "H2–Si(s)": [1.72], "H3–Ta(s)": [1.88]}, "own_bonds_Å": {"Si1–H2": 1.68, "Si1–H3": 1.72, "Si1–I4": 2.56}, "bader_charge_e": -0.78, "bader_charges_e": {"Si1": 0.89, "H2": -0.65, "H3": -0.56, "I4": -0.46}, "work_function_eV": {"the_layer_alone": 3.4, "with_it": 3.74}, "wavenumbers_cm-1": "36 58 88 204 245 347 559 668 1030 1072 1286 1541", "to_the_nearest_spectators_Å": ["Si1–N(l) 2.96", "I4–H(l) 3.12", "I4–H(l) 3.15"], "structure_Å": "Si1 0.00 0.00 0.72; H2 -1.05 -1.28 0.97; H3 1.33 -1.08 0.86; I4 0.24 0.27 3.26; Ta(s) 0.06 1.66 -1.29; Ta(s) 1.56 -1.25 -0.99; Si(s) -2.39 0.69 -0.50; Si(s) 2.42 1.13 -0.29; Si(s) -0.88 -2.43 -0.31; N(l) -2.88 0.47 1.18; H(l) 3.29 0.54 2.68; H(l) 2.37 -1.90 2.45"}, "doubts": ["Some of these results are doubtful; see the notes after them."], "notes_on_the_results": {"doubts": ["SiH2I*, with the layer, moves an atom of the slab by about 1.15 Å, so it doesn't simply lie on the face as that was cut.", "In rev-vdW-DF2 1 of 2 starts of SiH2I* didn't stay as they were. The lowest of those became SiHI* + H*, 0.17 eV below the given state, which may be short-lived."]}, "run_times": ["a search for a fragment's layers with the learned potential PET-MAD (195 atoms): 5,855 s on 16 vCPUs (Intel Xeon).", "anneals by molecular dynamics, and relaxations with a learned potential, and not DFT (141 atoms): 106 s on one shared H100.", "relaxations with a learned potential, and not DFT, 2 runs (141 to 145 atoms): 1 s each on one shared H100.", "rev-vdW-DF2 relaxation of a slab in our DFT code, 7 runs (141 to 145 atoms): 194 to 1,384 s each on 16 vCPUs (AMD EPYC, Intel Xeon).", "rev-vdW-DF2 single point on a slab in our DFT code, with a search for lower electronic states, 3 runs (141 to 145 atoms): 39 to 1,165 s each on 16 vCPUs (AMD EPYC, Intel Xeon).", "a search for a fragment's poses with the learned potential PET-MAD (91 atoms): 237 s on 16 vCPUs (AMD EPYC).", "a search for a fragment's poses among spectators with the learned potential PET-MAD (145 atoms): 591 s on 16 vCPUs (AMD EPYC).", "r²SCAN+rVV10 single point on a slab in our DFT code, with a search for lower electronic states, 2 runs (141 to 145 atoms): 209 to 370 s each on 16 vCPUs (AMD EPYC).", "optB88-vdW single point on a slab in our DFT code, with a search for lower electronic states, 2 runs (141 to 145 atoms): 107 to 110 s each on 16 vCPUs (AMD EPYC, Intel Xeon).", "RPBE single point on a slab in our DFT code, with a search for lower electronic states, 2 runs (141 to 145 atoms): 70 to 116 s each on 16 vCPUs (AMD EPYC).", "rev-vdW-DF2 force constants of an adsorbate by finite differences in our DFT code (145 atoms): 800 s on 16 vCPUs (AMD EPYC)."]}